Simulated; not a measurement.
{"formula": "U2Ru2Sn", "space_group": "P4/mbm", "property": "plasma frequency and Fermi velocity", "method": {"name": "r²SCAN", "program": "The DFT code and BoltzTraP2 26.3.1", "known_error": "In our tests on 28 metals, its plasma frequencies missed the measured ones by 13% in the median and were mostly too high, most of all in the magnets Fe and FeSn, at 1.7 and 2.6 times the measured."}, "notes": ["BoltzTraP2 interpolated the bands from 268 irreducible k-points. The sums over the Fermi surface are at 300 K, without spin–orbit coupling. The plasma frequency is Drude's, unscreened. All electrons are taken to have one mean free path λ, which isn't calculated. Correlations that make electrons heavier are left out.", "In reality an actinide's 5f bands are much changed by spin–orbit coupling and by correlation, which are left out, so these figures are only a rough guide wherever those bands reach the Fermi level.", "These are the figures of the magnetic order that is given, and can change much with that order.", "The remaining notes are on the crystal's structure and ground state.", "A partly filled 5f shell has several states in r²SCAN, and a calculation can end in one that is up to 0.1 eV per atom above the lowest, with another gap and another ranking of the magnetic orders. In our tests, r²SCAN's volumes for metals with moments on uranium ran from 4% too small to 7% too large.", "DFT can miss strong correlation in the 5f bands of uranium, so the real states at the Fermi level may be quite different.", "r²SCAN can give a metal moments that are too large, or that the real one lacks, and can choose the wrong order."], "caution": "The crystal's structure or ground state is in some doubt; see the notes after the results.", "values": {"plasma_frequency_eV": 2.73, "rms_fermi_velocity_1e5_m_per_s": 2.47, "resistivity_times_mean_free_path_1e-16_ohm_m2": 20.0, "lowest_plasma_frequency_eV": 2.59, "highest_plasma_frequency_eV": 2.99, "resistivity_times_mean_free_path_along_best_axis_1e-16_ohm_m2": 14.3, "resistivity_times_mean_free_path_along_worst_axis_1e-16_ohm_m2": 25.0, "spin_polarisation_of_current_percent": -44}, "structure": {"cell": {"a": 7.533, "c": 3.559}, "sites": [["U", "4g", 0.1644, 0.6644, 0], ["Ru", "4h", 0.3573, 0.8573, 0.5], ["Sn", "2b", 0, 0, 0.5]], "relaxed_in": "r²SCAN", "starting_structure": "a calculated one from the Materials Project"}, "ground_state": {"method": "r²SCAN", "program": "dft", "energy_above_hull_meV_per_atom": 14, "magnetic_order": "ferromagnetic"}, "notes_on_the_results": {"notes": ["The plasma frequency is 2.59 eV in the ab plane and 2.99 along c, with a root mean square of 2.73.", "The resistivity times λ is 25.0 × 10⁻¹⁶ Ω m² in the ab plane and 14.3 along c, with a harmonic mean of 20.0.", "The mean plasma frequency is 1.44 eV for the majority spin and 2.32 eV for the minority spin, which add in squares. In these sums the two spins have 0.68 and 0.26 states per eV and atom, with root-mean-square velocities of 1.54 and 3.97 × 10⁵ m/s. With one relaxation time, the current's spin polarisation is 44%, in favour of the minority spin.", "The remaining notes are on the crystal's structure and ground state.", "The ground state's moments on uranium are the spins alone, without the orbital moments that spin–orbit coupling brings. The real moments on uranium, and their order, may be quite different, and in many such metals they vanish.", "Spin–orbit coupling takes the ground state's density of states at the Fermi level from 0.97 to 1.20 per eV per atom. So large a change may come from a sharp peak, and is then unreliable."]}, "run_times": {"this_property": ["r²SCAN single point with band energies, 5 runs (10 atoms, 512 k-points, spin-polarised): from 57 s (bands at 48 k-points) to 97 s (bands at 320 k-points) on 16 vCPUs (AMD EPYC), summing to 6.8 min.", "BoltzTraP2, band interpolation and Boltzmann transport, 3 runs (10 atoms, 23 bands): from 5 s (117 irreducible k-points) to 7 s (268 irreducible k-points) on 4 vCPUs (AMD EPYC), summing to 18 s.", "Together these used 1.8 vCPU-hours."]}}